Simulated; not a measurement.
{"formula": "Cu5O4(AsO4)2", "space_group": "P-1", "property": "magnetic ground state among collinear orders", "method": {"name": "r²SCAN", "program": "dft", "known_error": "On insulators without a U in our tests, it told rightly whether a magnet has a net moment or is an antiferromagnet in 124 of 135, missed measured ordered moments by 0.4 μB on average, and gave an order to 9 of 22 that really have none. Its competing phases and elements may have used one too. Put on one zero, their energies agreed within 0.13 meV per atom in nine of ten, but about one magnetic run in fifty ended in another state."}, "notes": ["The moments are spins alone, and a site's is that within a sphere whose radius is about 0.4 of its atom's shortest bond.", "A label such as Cu1 counts that element's sites, in the structure's order."], "caution": "Some of these results are doubtful; see the notes after them.", "structure": {"cell": {"a": 5.965, "b": 6.039, "c": 7.059, "alpha": 110.98, "beta": 97.99, "gamma": 106.15}, "sites": [["Cu", "1a", 0, 0, 0], ["Cu", "2i", 0.3251, -0.0029, 0.3428], ["Cu", "2i", 0.3323, 0.4985, 0.3182], ["As", "2i", 0.183, 0.4642, 0.8119], ["O", "2i", 0.0036, 0.6178, 0.7468], ["O", "2i", 0.0103, 0.1645, 0.783], ["O", "2i", 0.3119, 0.1708, 0.1771], ["O", "2i", 0.3332, 0.3959, 0.6197], ["O", "2i", 0.347, 0.64, 0.0573], ["O", "2i", 0.3551, 0.8187, 0.5007]], "relaxed_in": "r²SCAN", "starting_structure": "a calculated one from the Alexandria database"}, "values": {"magnetic_order": "antiferromagnetic", "kind_of_order_is_decided_in_this_method": true, "net_moment_μB_per_formula_unit": 0.0, "site_moments_μB": {"Cu1": [0.63, -0.63], "O2": [0.04, -0.04], "O3": [0.12, -0.12]}, "list_of_orders": [{"order": "the ground state's order (spins opposed in all of the Cu1–Cu1 pairs at 5.96 Å, all at 6.04 Å and all at 7.06 Å)", "energy_meV_per_magnetic_atom": -2.7}, {"order": "spins opposed in none of the Cu1–Cu1 pairs at 5.96 Å, all at 6.04 Å and none at 7.06 Å", "energy_meV_per_magnetic_atom": -1.7}, {"order": "spins opposed in all of the Cu1–Cu1 pairs at 5.96 Å, all at 6.04 Å and none at 7.06 Å", "energy_meV_per_magnetic_atom": -1.4}, {"order": "spins opposed in none of the Cu1–Cu1 pairs at 5.96 Å, none at 6.04 Å and all at 7.06 Å", "energy_meV_per_magnetic_atom": -1.3}, {"order": "parallel spins", "energy_meV_per_magnetic_atom": 0}]}, "ground_state": {"method": "r²SCAN", "program": "dft", "energy_above_hull_meV_per_atom": 68}, "notes_on_the_results": {"notes": ["By their coarse meshes of k-points, the list's energies can be several meV off.", "Spins are opposed in all of the Cu1–Cu1 pairs at 5.96 Å and in all at 6.04 Å. The spins form alternating (1 −1 1) layers, 4.1 Å apart.", "This is the lowest state found from nine collinear starts. The list's distances and energies, per magnetic atom, are from rougher runs with fewer k-points, on the structure relaxed from parallel spins. With the full k-points, and relaxed only where that promised a gain, this state lies 2.7 meV per magnetic atom below parallel spins. Relaxing this order promised next to no gain, so its structure is the one to which the parallel start relaxed. The list leaves out further states, from −0.4 up. The atoms that count as magnetic here are 1/5 of the Cu.", "Without a U, the gap in r²SCAN of a compound with moments on an open d shell can be several times too narrow."]}}